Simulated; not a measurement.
{"formula": "OsCl4", "space_group": "Cmmm", "property": "magnetic ground state among collinear orders", "method": {"name": "r²SCAN+rVV10", "program": "dft", "known_error": "On insulators without a U in our tests, it told rightly whether a magnet has a net moment or is an antiferromagnet in 124 of 135, missed measured ordered moments by 0.4 μB on average, and gave an order to 9 of 22 that really have none. Its competing phases and elements may have used one too. Put on one zero, their energies agreed within 0.13 meV per atom in nine of ten, but about one magnetic run in fifty ended in another state."}, "notes": ["The moments are spins alone, and a site's is that within a sphere whose radius is about 0.4 of its atom's shortest bond. That holds only a third to three quarters of a 4d or 5d ion's spin.", "A label such as Cl1 counts that element's sites, in the structure's order.", "The values with spin–orbit coupling rest on a further run, with no atom moved and the spins started along c. All the others leave it out.", "Without a U, the gap in r²SCAN+rVV10 of a compound with moments on an open d shell can be several times too narrow.", "The magnetic orders were compared without spin–orbit coupling, which is strong on Os, and can change which is lowest."], "caution": "Some of these results are doubtful; see the notes after them.", "values": {"magnetic_order": "antiferromagnetic", "kind_of_order_is_decided_in_this_method": true, "net_moment_μB_per_formula_unit": 0.0, "site_moments_μB": {"Os": [1.05, -1.05], "Cl1": [0.18, -0.18]}, "with_spin_orbit": {"sizes_of_spin_moments_μB": {"Os": 1.0, "Cl": {"from": 0.02, "to": 0.17}}}, "without_it_on_the_same_k_points": {"sizes_of_spin_moments_μB": {"Os": 1.05, "Cl": {"from": 0.02, "to": 0.18}}}, "list_of_orders": [{"order": "the ground state's order (spins opposed in none of the Os–Os pairs at 3.59 Å and all at 5.72 Å)", "energy_meV_per_magnetic_atom": -12.7}, {"order": "spins opposed in half of the Os–Os pairs at 3.59 Å and all at 5.72 Å", "energy_meV_per_magnetic_atom": -12.0}, {"order": "spins opposed in all of the Os–Os pairs at 3.59 Å and none at 5.72 Å", "energy_meV_per_magnetic_atom": -8.9}, {"order": "spins opposed in all of the Os–Os pairs at 3.59 Å and half at 5.72 Å", "energy_meV_per_magnetic_atom": -8.9}, {"order": "parallel spins", "energy_meV_per_magnetic_atom": 0}]}, "structure": {"cell": {"a": 7.949, "b": 8.169, "c": 3.585}, "sites": [["Os", "2a", 0, 0, 0], ["Cl", "4g", 0.2846, 0, 0], ["Cl", "4j", 0, 0.1911, 0.5]], "relaxed_in": "r²SCAN+rVV10", "starting_structure": "a calculated one from the Materials Project"}, "ground_state": {"method": "r²SCAN+rVV10", "program": "dft", "energy_above_hull_meV_per_atom": 0}, "notes_on_the_results": {"notes": ["By their coarse meshes of k-points, the list's energies can be several meV off.", "In a separate calculation of its elastic constants at 0 K, a strain lowered the structure's energy, so it came out mechanically unstable. These values are for it undistorted.", "Learned potentials relaxed some other structures of this formula and put them higher, and DFT didn't calculate them, so one may still be lower.", "Spins are parallel out to 3.58 Å, and opposed in all of the Os–Os pairs at 5.70 Å and in all at 6.73 Å. The spins form alternating (010) layers, 4.1 Å apart.", "This is the lowest state found from nine collinear starts. The list's distances and energies, per Os, are from rougher runs with fewer k-points, on the structure relaxed from parallel spins. With the two compared states relaxed and with the full k-points, this state lies 13.2 meV per Os below parallel spins. The list leaves out further states, from −7.7 up.", "By the formula's charges, its Os has four 5d electrons, and in an octahedron spin–orbit coupling usually leaves such an ion with no moment (J = 0). So the real crystal may well have no moments on Os, and no order of them. In our tests K₂OsBr₆ and Ba₂YIrO₆ kept their moments even with the coupling, though both are really non-magnetic (Warzanowski et al., doi:10.1103/PhysRevB.108.125120, 2023; and Hammerath et al., arXiv:1707.06027, 2017)."]}}